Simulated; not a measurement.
{"formula": "K2CuGa3Se6", "space_group": "C2/c", "property": "an insulator's quasiparticle gap, with spin–orbit coupling", "method": {"name": "G₀W₀ with spin–orbit coupling, starting from the crystal as relaxed in r²SCAN+rVV10", "program": "dft", "run_in": "G₀W₀ with spin–orbit coupling", "as_run": ["G₀W₀ from r²SCAN, by the DFT code, on the structure that r²SCAN+rVV10 relaxed in the DFT code, with the screening's full dependence on frequency and without phonons. Each band edge is then moved as spin–orbit coupling moves it in r²SCAN."], "by_quantity": ["band gap, least direct gap: G₀W₀ from r²SCAN, plus r²SCAN's shift by spin–orbit coupling"], "in_general": "One step of many-body perturbation theory corrects the band edges, usually r²SCAN's. With elements beyond Ni, each then moves as spin–orbit coupling moves it in r²SCAN. Excitons and phonons are left out. On 23 heavy-atom crystals it missed measured gaps by 0.2 eV on average and 0.9 at worst, mostly too wide. Beyond those, CsF's was 0.8 too narrow. Those tests extrapolated the basis, where this calculation takes the DFT code's correction for it, and their errors needn't hold where compact d or f levels form a band edge. The DFT code calculates the quasiparticle levels, and r²SCAN's with and without the coupling. Our own scripts extrapolate the first in k-points, apply the DFT code's correction for the incomplete basis, interpolate them onto the crystal's denser bands, and add the coupling's effect.", "caveats": ["No parameter was fitted to measurement, but r²SCAN is G₀W₀'s usual start here because it came nearest to measured gaps in tests, which may have included this crystal."]}, "notes": ["G₀W₀ from r²SCAN, by the DFT code, on the structure that r²SCAN+rVV10 relaxed in the DFT code, with the screening's full dependence on frequency and without phonons. Each band edge is then moved as spin–orbit coupling moves it in r²SCAN."], "caution": "Some of these results are doubtful; see the notes after them.", "values": {"band_gap_by_G₀W₀_plus_r²SCAN's_shift_by_spin–orbit_coupling_in_eV": 2.68, "least_direct_gap_by_G₀W₀_plus_r²SCAN's_shift_by_spin–orbit_coupling_in_eV": 2.68, "excess_of_the_least_direct_gap_over_the_band_gap_by_G₀W₀_plus_r²SCAN's_shift_by_spin–orbit_coupling_in_eV": 0}, "structure": {"cell": {"a": 10.986, "b": 11.01, "c": 20.649, "beta": 97.7}, "sites": [["K", "8f", 0.0861, 0.1924, 0.0811], ["K", "8f", 0.1706, 0.4331, 0.4187], ["Cu", "8f", 0.2505, 0.3129, 0.2501], ["Ga", "4e", 0, 0.0576, 0.25], ["Ga", "4e", 0, 0.5679, 0.25], ["Ga", "8f", 0.0336, 0.1874, 0.8817], ["Ga", "8f", 0.2173, 0.437, 0.6192], ["Se", "8f", 0.0867, 0.3003, 0.5484], ["Se", "8f", 0.1008, 0.4336, 0.1814], ["Se", "8f", 0.114, 0.0569, 0.6798], ["Se", "8f", 0.1349, 0.1922, 0.3186], ["Se", "8f", 0.1497, 0.3177, 0.82], ["Se", "8f", 0.1887, 0.0741, 0.9518]], "relaxed_in": "r²SCAN+rVV10", "starting_structure": "a measured one from the Crystallography Open Database"}, "notes_on_the_results": {"notes": ["Band gap in G₀W₀, with spin–orbit coupling: 2.68 eV, direct, at Γ. Other k-points, in another valley or along a flat band, lie so near an edge in energy that whether the gap is direct is too close to tell. Without the coupling the band gap is 2.72 eV. The steps and the error that follow are of that gap.", "In r²SCAN without rVV10, G₀W₀'s two edge states lie 1.68 eV apart. With bare exact exchange in place of r²SCAN's exchange and correlation they would lie 10.2 eV apart, so screening takes back 7.5 eV. The quasiparticles' weights Z are 0.72 at the top and 0.80 at the bottom.", "Convergence: 8 k-points, with the screening and the empty bands cut off at 100 eV, give an unconverged 2.39 eV between the final edge states. Extrapolating the mesh, from 4 and 8 points, changes that by +0.01 eV. The DFT code's own correction for the incomplete basis, taken from two further runs on that finer mesh, one without it and one with it and with the program's own choice of bands and screening cutoff, changes those states' separation by +0.32 eV. The numerical error is about ±0.25 eV, mostly from the basis. That error's share from the basis isn't measured for this crystal, but is taken as 40% of the correction, and at least 0.25 eV.", "The compact d levels of Cu converge very slowly with the basis in GW, so where they form a band edge, the gap rests on the DFT code's correction for that basis, and may be off by a few tenths of an eV."], "on_the_method": {"caveats": ["The compact d levels of Cu converge very slowly with the basis in GW, so where they form a band edge, the gap rests on the DFT code's correction for that basis, and may be off by a few tenths of an eV.", "The numerical error is about ±0.25 eV, mostly from the basis. That error's share from the basis isn't measured for this crystal, but is taken as 40% of the correction, and at least 0.25 eV."], "uncertainty_of_the_calculation": {"band gap": "0.25 eV"}}}, "run_times": {"this_calculation": ["G₀W₀@r²SCAN quasiparticle energies with their ground state (48 atoms, 2 k-points, 3,154 bands, 100 eV screening cutoff): 3.9 min on 16 vCPUs (Intel Xeon).", "G₀W₀@r²SCAN quasiparticle energies with their ground state, 2 runs (48 atoms, 3,154 bands, 100 eV screening cutoff): 4.7 min (4 k-points) and 4.8 min (8 k-points) on 60 vCPUs (Intel Xeon).", "G₀W₀@r²SCAN quasiparticle energies without the basis correction, with their ground state (48 atoms, 8 k-points, 3,154 bands, 100 eV screening cutoff): 4.2 min on 60 vCPUs (Intel Xeon).", "G₀W₀@r²SCAN quasiparticle energies with the basis correction, with their ground state (48 atoms, 8 k-points, 1,884 bands, 100 eV screening cutoff): 2.4 min on 60 vCPUs (Intel Xeon).", "r²SCAN+rVV10 single point with band energies (48 atoms, 9 k-points, bands at 1 k-point): 16 s on 16 vCPUs (Intel Xeon).", "r²SCAN single point, 2 runs (48 atoms): 11 s (9 k-points) and 32 s (36 k-points) on 16 vCPUs (AMD EPYC).", "r²SCAN single point with band energies, 2 runs (48 atoms, 9 k-points): 36 s (bands at 12 k-points) and 57 s (bands at 32 k-points) on 16 vCPUs.", "r²SCAN+SOC single point with band energies (48 atoms, 9 k-points, with a search for the band edges over many further k-points): 1.8 min on 16 vCPUs (Intel Xeon).", "Together these used 18 vCPU-hours."]}}